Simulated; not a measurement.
{"formula": "AuSb", "space_group": "P6_3/mmc", "property": "Mössbauer parameters", "of": {"nucleus": "197Au"}, "method": {"name": "r²SCAN", "program": "dft", "known_error": "Those of linear gold(I) were 11 to 38% too small, and those of square-planar gold(III) up to 1.9 mm/s off, most of all where the measured one is near zero."}, "notes": ["Spin–orbit coupling is left out, which can move the gradients at and beside Au and Sb. In our tests it moved some heavy elements' by next to nothing, and Bi's in Bi₂Se₃ by over half."], "caution": "The crystal's structure or ground state is in some doubt; see the notes after the results.", "structure": {"cell": {"a": 4.423, "c": 5.598}, "sites": [["Au", "2a", 0, 0, 0], ["Sb", "2c", "1/3", "2/3", 0.25]], "relaxed_in": "r²SCAN", "starting_structure": "a calculated one from the Alexandria database"}, "values": {"sites": {"Au": {"isomer_shift_mm_per_s": null, "quadrupole_splitting_mm_per_s": -0.6, "Vzz_1e21_V_per_m2": -5.67, "asymmetry": 0, "Vzz_axis": "along c (towards a neighbouring Au)"}}}, "ground_state": {"method": "r²SCAN", "program": "dft", "energy_above_hull_meV_per_atom": 60, "magnetic_order": "none"}, "notes_on_the_results": {"notes": ["The parameters are for atoms at rest. Velocities are for the γ ray of 77.3 keV. The splitting has the sign of eQVzz, for the ground level's tabulated quadrupole moment Q of +547 mb (Stone, IAEA, INDC(NDS)-0833, 2021).", "At Au the isomer shift comes out as +1.26 mm/s.", "By Löwdin's projections in the DFT code, Au's d orbitals hold 9.64 electrons, and dxy + dx²−y² − (dxz + dyz)/2 − dz² is −0.01, with z along the axis of Vzz. These counts move charge from anions to cations, so they compare only between sites with like neighbours, and to about 0.03 electron. A positive imbalance makes Vzz more positive, but uneven p orbitals, which aren't counted, often outweigh it.", "The isomer shift is against a source in Pt, from the density at the nucleus by a straight line that is fitted to the measured shifts of 12 sites. It misses those by nearly a fifth of their range, so the shift isn't given as a value.", "The remaining notes are on the crystal's structure and ground state.", "Another structure of this formula, one from Alexandria in space group Fm-3m, lies 33 meV per atom below the crystal."]}, "run_times": {"this_property": ["r²SCAN single point with electric field gradients (4 atoms, 12,500 k-points): 25 s on 4 vCPUs (AMD EPYC).", "r²SCAN single point with electric field gradients on a coarser k-mesh as a check (4 atoms, 5,415 k-points): 32 s on 4 vCPUs (Intel Xeon).", "r²SCAN single point (4 atoms, 2,700 k-points): 18 s on 4 vCPUs (Intel Xeon).", "Together these used 5.0 vCPU-minutes."]}}